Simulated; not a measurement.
{"material": "amorphous Zr₆₉Hf₂₅La₆ oxynitride with 21% N", "family": "amorphous high-κ oxides", "design": {"base": "Zr", "second": "La", "second_percent": 6, "third": "Hf", "third_percent": 25, "fourth": null, "fourth_percent": 0, "nitrogen": 21}, "nominal_atomic_percent": {"Hf": 8.98, "La": 2.16, "N": 13.45, "O": 50.61, "Zr": 24.8}, "method": "One cell of this glass, which learned potentials quenched from the melt and DFT then relaxed. One cell's values scatter about the glass's. Springs kept the hot anions from pairing. So fast a quench leaves more disorder than a real glass has, and the composition may really crystallise or unmix. VASP then calculated the cells in r²SCAN+rVV10 at one k-point, without spin. A cell counts as relaxed if no force is over 0.15 eV/Å. A learned potential proposes how the ions follow a strain or a field, and directions in which it slides are pinned. That can leave one cell's modulus a fifth too high. The moduli are Voigt's averages, an upper bound. Neighbours are counted within 1.32 times the cation's usual distance to its three nearest anions, and their means are over the cations. The mean bond length averages each kind of bond's median. The formation energy is from the elements' crystals and molecules, whose runs had their own cutoff and k-meshes, with no correction. The electrons' responses are plain r²SCAN's. The spectrum is of independent electrons on a finer mesh, with the empty bands raised by HSE06's shift. Tauc's line is fitted where α is 30,000 to 200,000 per cm, and no gap is given where it ends well below the cells' lowest transitions. The index is at 633 nm, from ε∞ in a finite field, with that spectrum's dispersion.", "check_against_measurements": {"summary": "Against measurements on dense films and bulk glasses of oxides and oxynitrides, this method's mean error, and its root-mean-square error in a change, were: density 1% low and 5% (45 cases); Young's modulus 18% low and 21% (29 cases); index 1% high and 3% (34 cases); dielectric constant κ 3% low and 37% (76 cases); Tauc gap 13% low and 23% (31 cases, and 1 with no value). Over amorphous materials of all sorts, they were 1% high and 2% for 50 bond lengths, and 1% high and 13% for 53 coordination numbers. No formation energy or thermal conductivity was compared.", "properties": {"density": {"bar": "met", "least_change_taken_as_resolved": "12%"}, "Young's modulus": {"bar": "missed, with an error in a change of 21% (23% among films), against a bar of 11% and 64% for predicting no change", "least_change_taken_as_resolved": "26%"}, "refractive index": {"bar": "missed, with an error in a change of 4.1% among films, against a bar of 3.5% and 19% for predicting no change", "least_change_taken_as_resolved": "7%"}, "dielectric constant κ": {"bar": "missed, with an error in a change of 37% (45% among films), against a bar of 15% and 90% for predicting no change", "least_change_taken_as_resolved": "57%"}, "Tauc gap": {"bar": "missed, with an error in a change of 23%, against a bar of 9% and 39% for predicting no change", "least_change_taken_as_resolved": "26%"}, "mean bond length": {"bar": "missed, with an error in a change of 2.7% among films, against a bar of 2% and 22% for predicting no change", "least_change_taken_as_resolved": "4%"}, "mean coordination number": {"bar": "missed, with an error in a change of 13% (15% among films), against a bar of 10% and 69% for predicting no change", "least_change_taken_as_resolved": "17%"}}}, "known_limit": "In the comparison with measurements, five of nine films with much La or Zr had a calculated κ of 1.6 to 1.8 times the measured one, though two of LaLuO₃ had a third too little. So a rise in κ that comes from adding either may not be real.", "atoms_in_the_cell": {"Hf": 9, "La": 2, "N": 14, "O": 52, "Zr": 26}, "density_g_per_cm3": 6.625, "youngs_modulus_gpa": 135.819, "mean_coordination": 6.324, "mean_bond_length_angstrom": 2.163, "formation_energy_ev_per_atom": -3.23, "static_dielectric_constant": 24.827, "refractive_index": 2.339, "tauc_gap_ev": 3.689, "bulk_modulus_gpa": 127.634, "shear_modulus_gpa": 51.344, "electronic_dielectric_constant": 5.201, "hse06_gap_between_levels_at_gamma_ev": 3.601, "failures": [], "structure_from_the_learned_potential": {"cubic_cell_side_angstrom": 10.975, "positions_angstrom": {"Hf": [[3.465, 4.255, 1.198], [6.981, 1.652, 8.518], [4.742, 0.671, 6.435], [10.29, 0.569, 1.6], [6.028, 4.548, 10.061], [0.441, 4.852, 9.847], [6.588, 7.372, 8.243], [8.588, 3.671, 4.392], [9.765, 8.39, 7.682]], "La": [[5.075, 4.718, 6.438], [9.604, 6.966, 4.254]], "N": [[2.101, 5.361, 0.032], [4.561, 7.926, 8.537], [7.89, 8.662, 4.487], [9.693, 4.797, 3.062], [8.526, 10.652, 0.999], [2.395, 10.794, 9.719], [6.745, 0.888, 6.667], [8.647, 0.637, 9.11], [6.831, 5.301, 8.37], [3.845, 2.708, 10.643], [4.7, 2.776, 2.315], [5.39, 9.747, 5.649], [5.855, 0.061, 9.889], [4.844, 5.695, 0.34]], "O": [[4.43, 1.712, 4.764], [0.7, 9.196, 8.152], [3.631, 10.2, 7.508], [7.625, 5.363, 0.337], [1.993, 2.836, 1.717], [6.204, 8.71, 2.425], [3.268, 6.444, 6.078], [7.993, 0.539, 4.249], [0.62, 7.68, 3.358], [9.909, 6.195, 9.162], [1.654, 6.029, 8.558], [0.943, 0.19, 5.093], [6.393, 6.126, 2.987], [2.6, 1.526, 7.014], [7.552, 9.218, 8.006], [4.764, 8.622, 0.441], [8.717, 5.126, 5.68], [3.224, 10.608, 3.695], [5.801, 6.996, 6.241], [8.372, 7.06, 7.207], [1.306, 0.307, 2.037], [4.216, 8.113, 3.947], [3.704, 0.355, 1.123], [5.004, 2.379, 7.83], [7.281, 7.815, 10.256], [10.328, 2.485, 2.017], [2.276, 8.08, 10.459], [6.623, 3.483, 4.99], [0.661, 4.699, 5.11], [10.055, 2.486, 5.074], [2.51, 4.022, 6.924], [0.008, 8.317, 0.732], [10.564, 5.688, 0.69], [8.422, 3.031, 8.042], [2.463, 8.712, 2.037], [0.025, 1.198, 7.248], [10.855, 7.198, 6.413], [1.753, 2.582, 4.285], [2.115, 5.321, 2.604], [8.418, 7.667, 1.759], [10.829, 4.027, 7.738], [10.193, 10.333, 3.344], [1.309, 2.76, 9.554], [4.24, 4.769, 8.77], [9.878, 3.488, 10.429], [2.096, 9.064, 5.688], [6.713, 2.72, 10.452], [6.001, 0.288, 2.387], [0.045, 0.566, 10.668], [7.69, 3.0, 2.554], [9.662, 8.899, 9.694], [9.586, 9.924, 6.392]], "Zr": [[6.352, 7.018, 1.15], [9.314, 7.25, 0.049], [3.045, 1.554, 3.114], [8.861, 5.065, 7.685], [9.935, 0.454, 5.135], [10.08, 2.04, 8.943], [2.052, 1.309, 0.106], [1.644, 10.624, 7.035], [3.353, 6.468, 9.721], [8.971, 4.033, 1.274], [1.455, 7.028, 1.444], [1.457, 5.919, 6.54], [4.194, 9.671, 9.733], [7.803, 10.096, 10.109], [3.226, 2.946, 8.625], [7.804, 9.962, 2.8], [1.399, 9.558, 3.667], [0.807, 9.483, 10.139], [7.328, 10.002, 6.111], [6.132, 2.042, 3.61], [6.12, 7.603, 4.278], [3.981, 8.413, 6.33], [1.003, 2.816, 6.213], [4.323, 9.515, 2.32], [0.707, 3.96, 3.139], [5.363, 1.487, 0.542]]}}, "structure_relaxed_by_dft": {"cubic_cell_side_angstrom": 10.982, "positions_angstrom": {"Hf": [[3.484, 4.277, 1.221], [7.0, 1.667, 8.493], [4.721, 0.665, 6.457], [10.288, 0.588, 1.598], [6.019, 4.526, 10.064], [0.455, 4.849, 9.891], [6.59, 7.369, 8.222], [8.592, 3.662, 4.399], [9.742, 8.417, 7.696]], "La": [[5.058, 4.705, 6.431], [9.626, 6.955, 4.337]], "N": [[2.104, 5.408, 0.071], [4.564, 7.914, 8.524], [7.894, 8.631, 4.489], [9.68, 4.814, 3.081], [8.526, 10.677, 0.995], [2.382, 10.852, 9.69], [6.742, 0.919, 6.629], [8.652, 0.625, 9.111], [6.822, 5.284, 8.372], [3.872, 2.736, 10.667], [4.707, 2.767, 2.331], [5.391, 9.761, 5.673], [5.846, 0.056, 9.892], [4.841, 5.712, 0.304]], "O": [[4.433, 1.704, 4.777], [0.666, 9.22, 8.158], [3.604, 10.172, 7.503], [7.622, 5.383, 0.328], [2.003, 2.854, 1.724], [6.183, 8.707, 2.447], [3.241, 6.434, 6.089], [8.009, 0.508, 4.25], [0.618, 7.683, 3.366], [9.915, 6.17, 9.198], [1.655, 6.01, 8.596], [0.959, 0.236, 5.078], [6.376, 6.129, 2.957], [2.606, 1.512, 7.021], [7.58, 9.214, 7.979], [4.792, 8.616, 0.44], [8.746, 5.1, 5.706], [3.227, 10.62, 3.7], [5.796, 6.978, 6.236], [8.386, 7.035, 7.234], [1.302, 0.312, 2.013], [4.203, 8.14, 3.986], [3.703, 0.365, 1.126], [5.006, 2.337, 7.868], [7.276, 7.804, 10.225], [10.34, 2.504, 2.005], [2.35, 8.179, 10.38], [6.617, 3.502, 4.986], [0.659, 4.709, 5.112], [10.078, 2.487, 5.056], [2.523, 4.005, 6.934], [0.04, 8.285, 0.693], [10.553, 5.661, 0.721], [8.458, 3.007, 8.04], [2.465, 8.725, 2.026], [0.023, 1.2, 7.248], [10.86, 7.192, 6.467], [1.79, 2.625, 4.291], [2.153, 5.323, 2.646], [8.4, 7.753, 1.723], [10.863, 4.042, 7.737], [10.214, 10.336, 3.327], [1.319, 2.789, 9.593], [4.244, 4.756, 8.776], [9.87, 3.486, 10.434], [2.06, 9.074, 5.675], [6.74, 2.706, 10.463], [6.002, 0.27, 2.391], [0.042, 0.588, 10.674], [7.697, 2.993, 2.569], [9.654, 8.894, 9.708], [9.599, 9.921, 6.365]], "Zr": [[6.328, 7.051, 1.113], [9.318, 7.236, 0.047], [3.053, 1.565, 3.121], [8.884, 5.054, 7.711], [9.944, 0.453, 5.117], [10.103, 2.026, 8.962], [2.054, 1.327, 0.122], [1.62, 10.629, 7.039], [3.36, 6.482, 9.718], [8.958, 4.047, 1.27], [1.46, 7.032, 1.498], [1.431, 5.888, 6.58], [4.151, 9.652, 9.726], [7.792, 10.104, 10.118], [3.226, 2.936, 8.637], [7.818, 9.912, 2.772], [1.401, 9.578, 3.669], [0.802, 9.51, 10.136], [7.328, 10.037, 6.083], [6.141, 2.03, 3.631], [6.12, 7.581, 4.269], [3.954, 8.402, 6.302], [1.017, 2.798, 6.201], [4.322, 9.541, 2.318], [0.709, 3.977, 3.14], [5.389, 1.469, 0.538]]}}, "run_times": ["melt and quench on the learned potential PET-MAD-S 1.6 (with VASP's single points, to correct its pressure), 6 runs (100 to 103 atoms): 6,902 to 14,412 s each on 4 vCPUs (AMD EPYC).", "r²SCAN+rVV10 relaxation in VASP, 6 runs (100 to 103 atoms): 672 to 1,549 s each on 16 vCPUs (AMD EPYC, Intel Xeon).", "r²SCAN response to a field in VASP, 4 runs (100 to 103 atoms): 2,494 to 3,194 s each on 16 vCPUs (AMD EPYC, Intel Xeon).", "r²SCAN+rVV10 force constants in VASP, 4 runs (100 to 103 atoms): 674 to 1,577 s each on 16 vCPUs (AMD EPYC, Intel Xeon).", "r²SCAN+rVV10 elastic constants in VASP, 6 runs (100 to 103 atoms): 1,138 to 3,465 s each on 16 vCPUs (AMD EPYC, Intel Xeon).", "HSE06 levels in VASP, 4 runs (100 to 103 atoms): 395 to 549 s each on 16 vCPUs (AMD EPYC, Intel Xeon).", "r²SCAN optical spectrum in VASP, 4 runs (100 to 103 atoms): 924 to 1,313 s each on 16 vCPUs (AMD EPYC, Intel Xeon)."]}